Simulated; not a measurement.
{"formula": "MgSn2O3", "space_group": "Pnma", "property": "point defect", "of": {"defect": "Sn on Mg's site"}, "method": {"name": "DD-RSH-CAM supercell at one k-point, with the atoms held where r²SCAN left them after a search in PBEsol, and corrected for its size", "program": "VASP 6.6.1, with our DFT code for the band gap and the permittivities, and pydefect 0.10.1 for the correction"}, "notes": ["Charges from +2 to −4 were calculated, in a supercell of 96 atoms whose images lie 9.6 Å apart. There, at one mean-value k-point, away from Γ, VASP relaxed 28 defect structures with PBEsol, and then, with r²SCAN, the best at each charge that the defect held. A relaxation stops, often at its first step in the second functional, once it is predicted to gain under 4 meV more in the first or 8 meV in the second, and that gain is counted. One that runs out of steps may have up to 50 meV left. The size correction (after Kumagai and Oba) uses a static permittivity of 12 to 20 by axis.", "VASP then ran DD-RSH-CAM on seven of the defect's structures and on the perfect cell, with the atoms held. Those are the states that were stable in r²SCAN or might become so, and the hybrid hasn't tested any other charge. The valence-band top is the perfect cell's highest level, moved by r²SCAN's step from its k-point to the true top, and the gap of 1.9 eV is DD-RSH-CAM's by our DFT code. These values leave out spin–orbit coupling, which hardly changes the ground state's gap. DD-RSH-CAM's share of exact exchange falls from 100% at short range to 16% at long range, which is the inverse of the crystal's electronic permittivity, and is half way between at 0.4 Å.", "Only the nearest neighbours are listed, so longer bonds may be left out.", "In our tests on nine oxides of Zn, Cd or main-group metals, DD-RSH-CAM's gap was always wider than the measured one, by 0.7 eV on average. So this gap may be too wide, and levels may lie nearer one edge or both than is given.", "The remaining notes are on the crystal's structure and ground state.", "The gap in r²SCAN is typically 20 to 30% too narrow, by our tests."], "structure": {"cell": {"a": 6.298, "b": 3.62, "c": 16.485}, "sites": [["Mg", "4c", 0.2205, 0.25, 0.1681], ["Sn", "4c", 0.2677, 0.25, 0.5037], ["Sn", "4c", 0.3571, 0.25, 0.8326], ["O", "4c", 0.0409, 0.25, 0.2675], ["O", "4c", 0.088, 0.25, 0.0513], ["O", "4c", 0.1771, 0.25, 0.6346]], "relaxed_in": "r²SCAN", "starting_structure": "a calculated one from the Open Quantum Materials Database"}, "values": {"host_band_gap_eV": 1.89, "stable_charges": [2, 0], "transition_levels": [{"charges": "+2/0", "above_valence_band_eV": 0.85, "below_conduction_band_eV": 1.04}]}, "ground_state": {"method": "r²SCAN", "program": "our DFT code", "energy_above_hull_meV_per_atom": 101, "magnetic_order": "none"}, "notes_on_the_results": {"notes": ["As the Fermi level rises through the gap, the defect's charge goes from +2 to 0. (+2/0) lies 0.85 eV above the valence-band top and 1.04 eV below the conduction-band bottom. It takes more than one electron at once (negative U), and there the charge +1 lies 0.47 eV higher. No negative state was found to be stable in the gap (though the crossing (0/−2) lies only 0.01 eV inside the conduction band).", "Counting from the valence-band top, the study from r²SCAN's energies, in HSE06's gap of 1.6 eV, has (+2/0) at 0.58 eV; (0/−2) at 1.57 eV. That puts (+2/0) 1.05 eV and (0/−2) 0.05 eV below HSE06's conduction-band bottom.", "At a charge of +2, it has 5 O at 1.97 to 2.12 Å, where Mg had 5 O at 1.99 to 2.28 Å. At a charge of 0, it has 4 O at 2.19 to 2.27 Å, where Mg had 5 O at 1.99 to 2.28 Å (of which 1 O is now 3.26 Å away), and lies 0.9 Å off the site."], "on_the_method": {"known_error": "This sort of defect wasn't checked systematically, but donors' levels deeper than 0.1 eV were 0.4 eV from measured ones on average, and anion vacancies' 0.2 eV."}}, "run_times": {"this_property": ["Our DFT code, r²SCAN DFPT permittivity and Born charges with their ground state (24 atoms, 48 k-points, 108-point k-mesh for the density and further k-points of its own for the field's response): 3.6 min on 4 vCPUs (AMD EPYC 9R05).", "Our DFT code, RPA@r²SCAN dielectric matrix at one q-point with its ground state (24 atoms, 4 k-points, 1,568 empty bands, 150 eV screening cutoff): 1.7 min on 16 vCPUs (AMD EPYC).", "Our DFT code, DD-RSH-CAM single point (24 atoms, 64 k-points): 70 s on 32 vCPUs (AMD EPYC).", "Our DFT code, DD-RSH-CAM's screened stand-in single point with band energies (24 atoms, 64 k-points, bands at 1 k-point): 4.3 min on 32 vCPUs (Intel Xeon).", "Our DFT code, r²SCAN single point (24 atoms, 30 k-points): 14 s on 4 vCPUs (AMD EPYC).", "Our DFT code, HSE06 single point with band energies (24 atoms, 64 k-points, bands at 1 k-point): 2.7 min on 32 vCPUs (AMD EPYC).", "Our DFT code, r²SCAN single point with band energies (24 atoms, 64 k-points, bands at 4 k-points): 30 s on 4 vCPUs (AMD EPYC).", "Our DFT code, r²SCAN DFPT Γ-point phonons, permittivity and Born charges with their ground state (24 atoms, 48 k-points, 231-point k-mesh for the density and further k-points of its own for the field's response): 4.8 min on 16 vCPUs (AMD EPYC).", "pydefect, finite-size charge corrections, 41 runs: 2 to 9 s each on 4 vCPUs, summing to 2.1 min.", "Its runs, timed or not, include those on the perfect crystal, and the semilocal search for the defect's structures."]}}